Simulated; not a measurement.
{"formula": "ScZrGe", "space_group": "I4/mmm", "property": "orbital make-up of the electronic states", "method": {"name": "r²SCAN, with Löwdin's projections of the states", "program": "our DFT code", "known_error": "In our tests on 61 crystals, our DFT code and VASP agreed within 0.05 eV on a centre and 1 point on a share nine times in ten, but another choice of orbitals often changes a share by 10 to 60% of itself, and typically moves a centre by 0.1 eV, or by 0.3 for an early metal's d and 0.7 for a metal's p."}, "notes": ["Our DFT code projects the states on free atoms' orbitals, made orthogonal by Löwdin's method, and our own script averages over energy, so counts and shares are approximate.", "A shell's centre is the mean energy of the middle 80% of its filled states, over all its element's atoms, and its marks are the means around their 10% and 90% points. Its count includes its share of the bonds, so a formally empty shell has one too.", "Energies are from the Fermi level, and states are counted down to −17 eV. A shell may have gaps between its marks, so its centre is a mean and needn't be a level. Weight in a distant band can pull a mark far out, and the centre too.", "Densities of states are of both spins, and are converged to about 5%, except beside narrow peaks and in dips. Those at the Fermi level are averaged over about 0.1 eV, so beside a steep edge they take in its tail.", "The rest of the states lies in shells that aren't named, such as most elements' outer s, or in no orbital, as between the atoms. Most metals' empty p shells aren't projected on, so their neighbours' counts and shares take in part of that weight.", "The d shell of Sc is wide enough to take in part of the neighbours' states, so its weight in the filled states and at the Fermi level can be too high."], "values": {"filled_shells": {"Sc 3d": {"electrons_per_atom": 2.0, "centre_eV": -1.6, "lower_mark_eV": -4.8, "upper_mark_eV": -0.2}, "Zr 4d": {"electrons_per_atom": 3.0, "centre_eV": -1.67, "lower_mark_eV": -5.1, "upper_mark_eV": -0.3}, "Ge 4s": {"electrons_per_atom": 1.4, "centre_eV": -8.84, "lower_mark_eV": -9.5, "upper_mark_eV": -7.3}, "Ge 4p": {"electrons_per_atom": 3.3, "centre_eV": -2.67, "lower_mark_eV": -4.2, "upper_mark_eV": -1.5}}, "states_at_the_fermi_level_per_eV_per_atom": 0.9, "mean_states_per_eV_per_atom_in_ranges_from_the_fermi_level": {"−1.5 to 0 eV": 0.67, "−0.3 to 0 eV": 0.77, "0 to 0.3 eV": 0.9, "0 to 1.5 eV": 0.72}, "shares_at_the_fermi_level_percent": {"Sc 3d": 47, "Zr 4d": 41, "Ge 4p": 6, "the rest": 6}, "states_at_the_fermi_level_per_eV_per_atom_of_its_element": {"Sc 3d": 1.25, "Zr 4d": 1.1, "Ge 4s": 0.008, "Ge 4p": 0.16}}, "structure": {"cell": {"a": 3.982, "c": 15.112}, "sites": [["Sc", "4c", 0, 0.5, 0], ["Zr", "4e", 0, 0, 0.1809], ["Ge", "4e", 0, 0, 0.3657]], "relaxed_in": "r²SCAN", "starting_structure": "a calculated one from the Alexandria database"}, "ground_state": {"method": "r²SCAN", "program": "our DFT code", "energy_above_hull_meV_per_atom": 85, "magnetic_order": "none"}, "notes_on_the_results": {"notes": ["Within 1.5 eV of the Fermi level the density of states, per eV and atom and averaged over about 0.1 eV, is highest (1.00) at +0.10 eV. Within 1.5 eV of the Fermi level it is lowest (0.47) at −1.20 eV."]}, "run_times": {"this_property": ["Our DFT code, r²SCAN single point with density of states (6 atoms, 9×9×9 k-mesh, 17×17×17 k-mesh for the density of states): 18 s on 16 vCPUs (Intel Xeon)."]}}